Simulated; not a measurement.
{"formula": "NbFePt6", "space_group": "P4/mmm", "property": "altermagnetism and spin splitting", "method": {"name": "r²SCAN", "program": "dft", "known_error": "Its classing of a given order agreed with a second analysis for all 137 antiferromagnets in our tests, so it is as sure as the calculated order and structure."}, "notes": ["In the calculated order, spins are opposed in half of the Fe–Fe pairs at 3.94 Å and in all at 5.57 Å. The real crystal's pattern can be another.", "The values leave out spin–orbit coupling.", "The remaining notes are on the crystal's structure and ground state.", "r²SCAN can give a metal moments that are too large, or that the real one lacks, and can choose the wrong order."], "caution": "The crystal's structure or ground state is in some doubt; see the notes after the results.", "values": {"is_altermagnet": false, "largest_spin_moment_within_a_sphere_μB": 3.58}, "structure": {"cell": {"a": 3.94, "c": 7.822}, "sites": [["Nb", "1a", 0, 0, 0], ["Fe", "1b", 0, 0, 0.5], ["Pt", "1c", 0.5, 0.5, 0], ["Pt", "1d", 0.5, 0.5, 0.5], ["Pt", "4i", 0, 0.5, 0.2498]], "relaxed_in": "r²SCAN", "starting_structure": "a calculated one from the Alexandria database"}, "ground_state": {"method": "r²SCAN", "program": "dft", "energy_above_hull_meV_per_atom": 0, "magnetic_order": "antiferromagnetic"}, "notes_on_the_results": {"notes": ["It isn't an altermagnet, since a translation takes one spin's atoms to the other's, which makes the two spins' bands the same at every k-point. None of the orders that were searched is one.", "The remaining notes are on the crystal's structure and ground state.", "In its magnetic order, a distortion strains the crystal by up to 0.2%, which is averaged out in the structure that is given."]}}